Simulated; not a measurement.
{"formula": "CaGa4", "space_group": "I4/mmm", "property": "Seebeck coefficient against doping and temperature", "of": {"carriers": "holes"}, "method": {"name": "Boltzmann equation at a constant relaxation time, on r²SCAN's bands with spin–orbit coupling", "program": "The DFT code and BoltzTraP2 26.3.1", "known_error": "In our tests on six undoped semimetals at 300 K, it had the wrong sign in four, and missed the measured coefficients by 9 to 177 μV/K. In later tests with the DFT code on ScAs and WSi₂, whose bands overlap by over 1 eV, it had the right signs, and missed their small coefficients by up to 7 μV/K. Our only test on a doped crystal whose bands overlap by over 0.1 eV in r²SCAN was Cu₃SbSe₄, which is really a semiconductor, and there it missed measured coefficients by up to 340 μV/K."}, "notes": ["Each mass is that of one parabolic band with as many holes and the same conductivity or Seebeck coefficient. Those are of the holes alone, and count the undoped crystal's own among them.", "The values without an axis are for grains of all orientations side by side.", "While one sign of carrier conducts, the coefficient depends on how the relaxation time changes with energy, and not on its length. The second set of values has scattering in proportion to the density of states, which in doped crystals missed measurements by more, nearly always falling short, and sometimes had the wrong sign. Among undoped semimetals it had the measured sign in CoSi, NbP, NbAs, TaAs and ScAs, but on r²SCAN's bands not in Fe₂VAl.", "Doping only moves the Fermi level in the static crystal's bands, which is crude at 10²¹ per cm³. Phonon drag and polarons are left out, and whether the crystal can be so doped or so heated isn't calculated."], "caution": "Some of these results are doubtful; see the notes after them.", "values": {"seebeck_coefficient_microvolt_per_K": null}, "structure": {"cell": {"a": 4.321, "c": 10.627}, "sites": [["Ca", "2a", 0, 0, 0], ["Ga", "4d", 0, 0.5, 0.25], ["Ga", "4e", 0, 0, 0.385]], "relaxed_in": "r²SCAN", "starting_structure": "a calculated one from the Materials Project"}, "ground_state": {"method": "r²SCAN", "program": "dft", "energy_above_hull_meV_per_atom": 0, "magnetic_order": "none"}, "notes_on_the_results": {"notes": ["The interpolation misses further points by about 32 meV and puts a band edge 53 meV beyond every calculated level, which is more than our check allows. So the figures are only a guide, and aren't counted as this crystal's values.", "The undoped crystal's own electrons and holes change the coefficient by 10 μV/K or more up to 10²¹ per cm³ at 300 K, up to 10²¹ at 600 K and up to 10²¹ at 900 K, and the second set's often at heavier doping and lower temperature too. Those values hang on the overlap, and on giving electrons and holes the same relaxation time. r²SCAN can close a real gap.", "The bands have an overlap of 1.29 eV, against an overlap of 0.96 eV without spin–orbit coupling. A narrow gap or an overlap can change much with the method, and these results with it.", "Within 0.3 eV of their top, the valence bands have maxima at a point near k = (0.08, 0.07, 0.91) (8 valleys) and at a point near k = (0.02, 0.02, 0.5) (2 valleys, 0.17 eV lower). Here k is in the reciprocal axes of the conventional cell. Valleys with a barrier of under 15 meV between them count as one.", "BoltzTraP2 interpolated the bands from 809 k-points that symmetry leaves distinct, and misses further points in and around the overlap by about 32 meV.", "If the real crystal has a gap, even HSE06 may leave it too narrow or closed, since the structure was relaxed without one, which can move the bonds that set it.", "The undoped values hang on the overlap, and the coefficient above all on the assumption that electrons and holes have the same relaxation time.", "The highest power factor is sought among the dopings of 10¹⁷ to 10²¹ per cm³ that give the coefficient the carriers' own sign, and leave the Fermi level within 0.5 eV of the overlap. At 300, 600 and 900 K its coefficient is under 100 μV/K in size, so the carriers' own conduction of heat would leave a poor thermoelectric."]}, "run_times": {"this_property": ["r²SCAN+SOC single point with band energies, 4 runs (5 atoms, 512 k-points): from 9 s (bands at 48 k-points) to 18 s (bands at 265 k-points) on 16 vCPUs (AMD EPYC), summing to 59 s.", "BoltzTraP2, band interpolation and Boltzmann transport (5 atoms, 7 bands, 809 irreducible k-points): 34 s on 4 vCPUs (AMD EPYC).", "BoltzTraP2, band interpolation and search for valleys (5 atoms, 7 bands, 809 irreducible k-points): 36 s on 4 vCPUs (Intel Xeon).", "Together these used 20 vCPU-minutes."]}}